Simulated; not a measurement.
{"formula": "Cu2ZnSnS4", "space_group": "P-42m", "property": "Bader charges", "method": {"name": "r²SCAN, with Bader's analysis of the density", "program": "our DFT code", "known_error": "In our tests on over 100 crystals, our DFT code's and VASP's mean charges of an element differed by 0.01 e in the median, and by about 0.3 e at most, in perchlorates, where our DFT code's match a calculation with all the electrons."}, "notes": ["A Bader charge is not an oxidation state: in a salt it's usually smaller, and in an alloy it also counts how the atoms share the space.", "Our own script averages the atoms' charges, and gives any maximum of the density on a bond between two like atoms of a non-metal or metalloid to those atoms.", "The values leave out spin–orbit coupling.", "The remaining notes are on the crystal's structure and ground state.", "r²SCAN puts Cu's and Ag's filled d levels too high, so such a compound's gap is typically 0.6 to 1.1 eV too narrow, and can close."], "values": {"mean_charges_e": {"Cu": 0.53, "Zn": 0.94, "Sn": 1.53, "S": -0.89}, "mean_basin_volumes_Å3": {"Cu": 13.9, "Zn": 13.2, "Sn": 18.6, "S": 24.7}}, "structure": {"cell": {"a": 5.405, "c": 5.426}, "sites": [["Cu", "2e", 0.5, 0, 0], ["Zn", "1b", 0.5, 0.5, 0.5], ["Sn", "1c", 0, 0, 0.5], ["S", "4n", 0.2578, 0.2578, 0.2345]], "relaxed_in": "r²SCAN", "starting_structure": "a calculated one from the Open Quantum Materials Database"}, "ground_state": {"method": "r²SCAN", "program": "our DFT code", "energy_above_hull_meV_per_atom": 6, "magnetic_order": "none"}, "run_times": {"this_property": ["Our DFT code, r²SCAN single point with Bader charges (8 atoms, 250 k-points): 17 s on 4 vCPUs (AMD EPYC)."]}}